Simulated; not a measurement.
{"formula": "Na4UO5", "space_group": "I4/m", "property": "dielectric response", "method": {"name": "r²SCAN perturbation theory, at 0 K", "program": "dft", "known_error": "In our tests against measurements, in r²SCAN, electronic permittivities under 5, in transition metals' compounds, were typically 10% off (4 crystals), and static ones under 20 were 4% off (85, mostly measured at room temperature), but no tested crystal had Pa or a heavier actinide."}, "notes": ["The indices and the reflectance, at normal incidence, hold well below the gap and above the vibrations, and the polarisability is by Clausius and Mossotti's relation. A single permittivity is a mean over directions, and the single index and the reflectance follow from the mean electronic permittivity. The principal indices are listed lowest first, and the birefringence is their spread.", "Tensors have x along a and y in the plane of a and b, and a Born tensor is that of the atom at its site's listed position, with a row for each direction of the field. An element's sites are numbered in the structure's order.", "The listed frequencies are harmonic, at Γ and transverse, with each degenerate set given once. Stability away from Γ wasn't calculated.", "The values leave out spin–orbit coupling.", "The remaining notes are on the crystal's structure and ground state.", "Where empty 5f levels set the gap, that in r²SCAN can be far narrower than a hybrid functional's, and we haven't tested it against measurement.", "With spin–orbit coupling a gap in r²SCAN is usually too narrow, so it needn't be nearer the real one than the gap without."], "values": {"static_permittivity": 10.7, "electronic_permittivity": 3.32, "ionic_permittivity": 7.41, "refractive_index": 1.82, "principal_refractive_indices": [1.791, 1.791, 1.88], "birefringence": 0.089, "reflectance_below_the_gap": 0.085, "electronic_polarisability_Å3_per_formula_unit": 13.5, "static_permittivity_tensor": [[9.99, 0, 0], [0, 9.99, 0], [0, 0, 12.2]], "electronic_permittivity_tensor": [[3.21, 0, 0], [0, 3.21, 0], [0, 0, 3.54]], "born_charges_e": [{"site": "Na", "mean": 1.06, "tensor": [[0.97, 0.12, 0], [0.14, 1.23, 0], [0, 0, 0.98]]}, {"site": "U", "mean": 5.18, "tensor": [[5.06, 0.08, 0], [-0.08, 5.06, 0], [0, 0, 5.42]]}, {"site": "O1", "mean": -2.29, "tensor": [[-0.97, -0.07, 0], [0.07, -0.97, 0], [0, 0, -4.93]]}, {"site": "O2", "mean": -1.78, "tensor": [[-1.29, 0.65, 0], [0.63, -2.95, 0], [0, 0, -1.1]]}], "infrared_active_frequencies_cm-1": [119, 188, 257, 307, 309, 341, 351, 544], "permittivity_that_each_adds": [2.47, 0.16, 0.35, 0.12, 2.72, 0.5, 0.02, 1.09], "other_optical_frequencies_cm-1": [152, 163, 221, 221, 229, 245, 281, 330, 336, 375, 450, 676], "highest_polar_longitudinal_frequency_cm-1": 688}, "structure": {"cell": {"a": 7.487, "c": 4.633}, "sites": [["Na", "8h", 0.1953, 0.4045, 0], ["U", "2a", 0, 0, 0], ["O", "2b", 0, 0, 0.5], ["O", "8h", 0.0795, 0.7418, 0]], "relaxed_in": "r²SCAN", "starting_structure": "a calculated one from the Materials Project"}, "ground_state": {"method": "r²SCAN", "program": "dft", "energy_above_hull_meV_per_atom": 0, "magnetic_order": "none"}, "notes_on_the_results": {"notes": ["Of the 7.41 that the ions add to the mean permittivity, 2.72 comes from the vibration at 309 cm⁻¹ (kinetic energy 80% O and 18% Na), 2.47 from that at 119 cm⁻¹ (86% Na and 12% U) and 1.09 from that at 544 cm⁻¹ (87% O and 12% U). The polar vibrations' mean frequency, weighted by what each adds and taken over inverse squares, is 182 cm⁻¹.", "The lowest optical vibration's kinetic energy is 86% Na and 12% U, and the highest one's 100% O.", "The structure's symmetry forbids piezoelectricity.", "The remaining notes are on the crystal's structure and ground state.", "An estimate puts this formula's other structure higher. It rests on a stored DFT result in the DFT code's r²SCAN."]}, "run_times": {"this_property": ["r²SCAN DFPT Γ-point phonons, permittivity and Born charges with their ground state (10 atoms, 108 k-points, 288-point k-mesh for the field's response in a reduced basis, 720-point k-mesh for the sum of the electric susceptibility): 2.3 min on 16 vCPUs (AMD EPYC)."]}}